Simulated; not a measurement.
{"formula": "Ba8InGa2", "space_group": "C2/m", "property": "plasma frequency and Fermi velocity", "method": {"name": "r²SCAN", "program": "The DFT code and BoltzTraP2 26.3.1", "known_error": "In our tests on 28 metals, its plasma frequencies missed the measured ones by 13% in the median and were mostly too high, most of all in the magnets Fe and FeSn, at 1.7 and 2.6 times the measured."}, "notes": ["BoltzTraP2 interpolated the bands from 947 irreducible k-points. The sums over the Fermi surface are at 300 K, without spin–orbit coupling. The plasma frequency is Drude's, unscreened. All electrons are taken to have one mean free path λ, which isn't calculated. Correlations that make electrons heavier are left out.", "These are the figures of the magnetic order that is given, and can change much with that order."], "caution": "The crystal's structure or ground state is in some doubt; see the notes after the results.", "structure": {"cell": {"a": 20.917, "b": 5.961, "c": 8.364, "beta": 109.36}, "sites": [["Ba", "4i", 0.1, 0, 0.4526], ["Ba", "4i", 0.1718, 0, 0.9633], ["Ba", "4i", 0.3015, 0, 0.6893], ["Ba", "4i", 0.466, 0, 0.2116], ["In", "2a", 0, 0, 0], ["Ga", "4i", 0.315, 0, 0.3043]], "relaxed_in": "r²SCAN", "starting_structure": "a calculated one from the Alexandria database"}, "values": {"plasma_frequency_eV": 1.18, "rms_fermi_velocity_1e5_m_per_s": 2.19, "resistivity_times_mean_free_path_1e-16_ohm_m2": 85.6, "lowest_plasma_frequency_eV": 0.96, "highest_plasma_frequency_eV": 1.29, "resistivity_times_mean_free_path_along_best_axis_1e-16_ohm_m2": 70.9, "resistivity_times_mean_free_path_along_worst_axis_1e-16_ohm_m2": 115, "spin_polarisation_of_current_percent": 94}, "ground_state": {"method": "r²SCAN", "program": "dft", "energy_above_hull_meV_per_atom": 10, "magnetic_order": "ferromagnetic"}, "notes_on_the_results": {"notes": ["The plasma frequency is 1.29 eV at 3° from a, 1.25 along b and 0.96 at 3° from the normal to the ab plane, with a root mean square of 1.18.", "The resistivity times λ is 70.9 × 10⁻¹⁶ Ω m² along b, 81.7 at 5° from a and 115 at 5° from the normal to the ab plane, with a harmonic mean of 85.6.", "The mean plasma frequency is 1.16 eV for the majority spin and 0.21 eV for the minority spin, which add in squares. In these sums the two spins have 0.46 and 0.03 states per eV and atom, with root-mean-square velocities of 2.22 and 1.60 × 10⁵ m/s. With one relaxation time, the current's spin polarisation is 94%, in favour of the majority spin.", "The remaining notes are on the crystal's structure and ground state.", "DFT often gives a metal weak moments that the real one lacks, so this one's may not be real."]}, "run_times": {"this_property": ["r²SCAN single point with band energies, 7 runs (11 atoms, 200 k-points, spin-polarised): from 32 s (bands at 128 k-points) to 2.6 min (bands at 947 k-points) on 16 vCPUs (AMD EPYC), summing to 9.2 min.", "BoltzTraP2, band interpolation and Boltzmann transport, 4 runs (11 atoms): from 3 s (14 bands, 58 irreducible k-points) to 6 s (15 bands, 947 irreducible k-points) on 4 vCPUs (AMD EPYC), summing to 17 s.", "Together these used 2.5 vCPU-hours."]}}